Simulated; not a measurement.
{"formula": "Si3N4", "space_group": "P31c", "property": "Seebeck coefficient against doping and temperature", "of": {"carriers": "holes"}, "method": {"name": "Boltzmann equation at a constant relaxation time, on r²SCAN's bands with spin–orbit coupling", "program": "The DFT code and BoltzTraP2 26.3.1", "known_error": "In our only tests with gaps over 1 eV in r²SCAN, on three oxides and TiCoSb, whose gaps reach 2.2 eV, it fell short of all 14 measured coefficients, typically by a third."}, "notes": ["BoltzTraP2 interpolated the bands from 73 k-points that symmetry leaves distinct, and misses further points near the edges by about 1 meV.", "Each mass is that of one parabolic band with as many holes and the same conductivity or Seebeck coefficient.", "While one sign of carrier conducts, the coefficient depends on how the relaxation time changes with energy, and not on its length. The second set of values has scattering in proportion to the density of states, which in doped crystals missed measurements by more, nearly always falling short, and sometimes had the wrong sign.", "The highest power factor is sought among the dopings of 10¹⁷ to 10²¹ per cm³ that give the coefficient the carriers' own sign, and leave the Fermi level within 0.5 eV of the gap.", "Doping only moves the Fermi level in the static crystal's bands, which is crude at 10²¹ per cm³. Phonon drag and polarons are left out, and whether the crystal can be so doped or so heated isn't calculated.", "The remaining notes are on the crystal's structure and ground state.", "The gap in r²SCAN is typically 20 to 30% too narrow, by our tests."], "caution": "Some of these results are doubtful; see the notes after them.", "values": {"net_doping_per_cm3": [1e+18, 1e+19, 1e+20, 1e+21], "seebeck_coefficient_microvolt_per_K": {"300 K": [669, 471, 271, 63], "600 K": [704, 505, 305, 93], "900 K": [721, 522, 322, 112]}, "seebeck_coefficient_with_scattering_by_density_of_states_microvolt_per_K": {"300 K": [695, 496, 298, 92], "600 K": [732, 533, 333, 115], "900 K": [740, 541, 341, 122]}, "seebeck_coefficient_by_axis_microvolt_per_K": {"a": {"300 K": [615, 416, 213, -40], "600 K": [641, 442, 241, 44], "900 K": [725, 528, 334, 230]}, "c": {"300 K": [671, 472, 273, 64], "600 K": [705, 506, 306, 94], "900 K": [721, 522, 322, 111]}}, "conductivity_over_relaxation_time_1e18_per_ohm_m_s": {"300 K": [0.019, 0.19, 1.9, 18], "600 K": [0.018, 0.18, 1.8, 16], "900 K": [0.016, 0.16, 1.6, 15]}, "conductivity_over_relaxation_time_by_axis_1e18_per_ohm_m_s": {"a": {"300 K": [0.00085, 0.0085, 0.08, 0.27], "600 K": [0.00048, 0.0048, 0.045, 0.21], "900 K": [0.00037, 0.0037, 0.036, 0.27]}, "c": {"300 K": [0.055, 0.55, 5.5, 52], "600 K": [0.052, 0.52, 5.2, 49], "900 K": [0.049, 0.49, 4.8, 44]}}, "fermi_level_below_the_valence_band_top_eV": {"300 K": [-0.15, -0.09, -0.03, 0.08], "600 K": [-0.34, -0.22, -0.1, 0.07], "900 K": [-0.53, -0.35, -0.17, 0.06]}, "conductivity_mass_in_electron_masses": {"300 K": [1.5, 1.5, 1.5, 1.6], "600 K": [1.6, 1.6, 1.6, 1.7], "900 K": [1.7, 1.7, 1.7, 1.9]}, "seebeck_mass_in_electron_masses": {"300 K": [3.9, 3.9, 3.7, 2.1], "600 K": [2.5, 2.5, 2.5, 1.7], "900 K": [1.9, 1.9, 1.9, 1.4]}, "highest_power_factor_over_relaxation_time_1e10_W_per_m_K2_s": {"300 K": 17, "600 K": 23, "900 K": 25}, "doping_at_that_power_factor_per_cm3": {"300 K": 3e+20, "600 K": 4e+20, "900 K": 4e+20}, "seebeck_coefficient_at_that_power_factor_microvolt_per_K": {"300 K": 183, "600 K": 189, "900 K": 192}, "gap_of_these_bands_eV": 5.34}, "structure": {"cell": {"a": 7.752, "c": 5.619}, "sites": [["Si", "6c", 0.082, 0.5125, 0], ["Si", "6c", 0.0863, 0.8328, 0.2922], ["N", "2a", 0, 0, 0.2928], ["N", "2b", "1/3", "2/3", 0.9445], ["N", "6c", 0.0034, 0.6852, 0.0386], ["N", "6c", 0.0455, 0.3902, 0.2727]], "relaxed_in": "r²SCAN", "starting_structure": "a calculated one from the Materials Project"}, "ground_state": {"method": "r²SCAN", "program": "dft", "energy_above_hull_meV_per_atom": 0, "magnetic_order": "none"}, "notes_on_the_results": {"notes": ["The bands have a gap of 5.34 eV, against a gap of 5.34 eV without spin–orbit coupling.", "Within 0.3 eV of their top, the valence bands have maxima at M (one valley). Valleys with a barrier of under 15 meV between them count as one.", "The values without an axis are for grains of all orientations side by side. It can conduct under 5% as well in the plane of a and b as it does at best, so the coefficient there is of little use."]}, "run_times": {"this_property": ["r²SCAN+SOC single point with band energies, 3 runs (28 atoms, 36 k-points): from 56 s (bands at 26 k-points) to 1.7 min (bands at 73 k-points) on 16 vCPUs (AMD EPYC), summing to 3.8 min.", "BoltzTraP2, band interpolation and Boltzmann transport (28 atoms, 28 bands, 73 irreducible k-points): 7 s on 4 vCPUs (AMD EPYC).", "BoltzTraP2, band interpolation and search for valleys (28 atoms, 28 bands, 73 irreducible k-points): 3 s on 4 vCPUs (AMD EPYC).", "Together these used 61 vCPU-minutes."]}}